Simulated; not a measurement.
{"formula": "Ni3Pd4Cu2", "space_group": "C2/m", "property": "Bader charges", "method": {"name": "r²SCAN, with Bader's analysis of the density", "program": "our DFT code", "known_error": "In our tests on over 100 crystals, our DFT code's and VASP's mean charges of an element differed by 0.01 e in the median, and by about 0.3 e at most, in perchlorates, where our DFT code's match a calculation with all the electrons."}, "notes": ["Sites are numbered by element in the order of the structure's list, and are given only where an element's atoms differ by 0.05 e or more.", "A Bader charge is not an oxidation state: in a salt it's usually smaller, and in an alloy it also counts how the atoms share the space.", "Our own script averages the atoms' charges, and gives any maximum of the density on a bond between two like atoms of a non-metal or metalloid to those atoms.", "Electrons between the atoms, as in an electride, count as an atom's unless the density has a maximum there.", "The remaining notes are on the crystal's structure and ground state.", "r²SCAN can give a metal moments that are too large, or that the real one lacks, and can choose the wrong order."], "values": {"mean_charges_e": {"Ni": 0.25, "Pd": -0.26, "Cu": 0.13}, "charges_of_unlike_sites_e": {"Ni1": 0.29, "Ni2": 0.23}, "mean_basin_volumes_Å3": {"Ni": 11.1, "Pd": 15.2, "Cu": 11.3}}, "structure": {"cell": {"a": 13.524, "b": 2.688, "c": 7.131, "beta": 115.85}, "sites": [["Ni", "2a", 0, 0, 0], ["Ni", "4i", 0.145, 0, 0.6745], ["Pd", "4i", 0.1929, 0, 0.3166], ["Pd", "4i", 0.4803, 0, 0.6713], ["Cu", "4i", 0.331, 0, 0.01]], "relaxed_in": "r²SCAN", "starting_structure": "a calculated one from the Alexandria database"}, "ground_state": {"method": "r²SCAN", "program": "our DFT code", "energy_above_hull_meV_per_atom": 84, "magnetic_order": "ferromagnetic"}, "run_times": {"this_property": ["Our DFT code, r²SCAN single point with Bader charges (9 atoms, 756 k-points, spin-polarised): 56 s on 16 vCPUs (AMD EPYC)."]}}